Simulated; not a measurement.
{"formula": "ZnB2O4", "space_group": "C2/c", "property": "orbital make-up of the electronic states", "method": {"name": "r²SCAN, with Löwdin's projections of the states", "program": "our DFT code", "known_error": "In our tests on 61 crystals, our DFT code and VASP agreed within 0.05 eV on a centre and 1 point on a share nine times in ten, but another choice of orbitals often changes a share by 10 to 60% of itself, and typically moves a centre by 0.1 eV, or by 0.3 for an early metal's d and 0.7 for a metal's p."}, "notes": ["Our DFT code projects the states on free atoms' orbitals, made orthogonal by Löwdin's method, and our own script averages over energy, so counts and shares are approximate.", "A shell's centre is the mean energy of the middle 80% of its filled states, over all its element's atoms, and its marks are the means around their 10% and 90% points. Its count includes its share of the bonds, so a formally empty shell has one too.", "What a shell has below the lowest energy that is counted, as in the 2s bands of N, O and F, is left out, so its count can be short.", "In our tests against measurement (in arXiv:1505.05245 and arXiv:2007.11150), r²SCAN put the d states of Zn and Cd 1.6 to 3.2 eV too high.", "Energies are from the valence-band top, and states are counted down to −12 eV, or −17 for Zn 3d. A shell may have gaps between its marks, so its centre is a mean and needn't be a level. Weight in a distant band can pull a mark far out, and the centre too.", "The shares of the highest filled and the lowest empty state are means over any states that are degenerate with them. Those within 0.3 eV can differ, since a flatter band nearby can outweigh that state.", "The remaining notes are on the crystal's structure and ground state.", "The gap in r²SCAN is typically 20 to 30% too narrow, by our tests."], "caution": "Some of these results are doubtful; see the notes after them.", "values": {"filled_shells": {"Zn 3d": {"electrons_per_atom": 10.0, "centre_eV": -4.25, "lower_mark_eV": -5.5, "upper_mark_eV": -2.4}, "B 2p": {"electrons_per_atom": 1.0, "centre_eV": -5.67, "lower_mark_eV": -7.8, "upper_mark_eV": -2.7}, "O 2p": {"electrons_per_atom": 5.0, "centre_eV": -3.61, "lower_mark_eV": -7.6, "upper_mark_eV": -0.6}}, "shares_within_0.3_eV_of_the_valence_band_top_percent": {"O 2p": 88, "Zn 3d": 10, "the rest": 2}, "shares_within_0.3_eV_of_the_conduction_band_bottom_percent": {"O 2p": 8, "B 2p": 4, "the rest": 88}, "shares_of_the_highest_filled_state_percent": {"O 2p": 87, "Zn 3d": 12, "the rest": 1}, "shares_of_the_lowest_empty_state_percent": {"O 2p": 6, "B 2p": 3, "the rest": 91}}, "structure": {"cell": {"a": 9.25, "b": 5.736, "c": 4.398, "beta": 106.01}, "sites": [["Zn", "4e", 0, 0.1822, 0.25], ["B", "8f", 0.19, 0.3914, 0.8811], ["O", "8f", 0.1427, 0.4159, 0.5423], ["O", "8f", 0.1435, 0.1575, 0.9827]], "relaxed_in": "r²SCAN", "starting_structure": "a calculated one from the Open Quantum Materials Database"}, "ground_state": {"method": "r²SCAN", "program": "our DFT code", "energy_above_hull_meV_per_atom": 62, "magnetic_order": "none"}, "notes_on_the_results": {"notes": ["The rest of the states lies in shells that aren't named, such as most elements' outer s, or in no orbital, as between the atoms. At the conduction-band bottom it is so large that the named shells are a poor description. Most metals' empty p shells aren't projected on, so their neighbours' counts and shares take in part of that weight."]}, "run_times": {"this_property": ["Our DFT code, r²SCAN single point with density of states (14 atoms, 150 k-points, 1,872-point k-mesh for the density of states): 21 s on 16 vCPUs (AMD EPYC)."]}}